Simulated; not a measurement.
{"formula": "ZnCr2Se4", "space_group": "Fd-3m", "property": "a calculation that gave no result", "of": "the paramagnet's gap, local moment and mass enhancement, from its frontier d bands alone", "method": {"name": "DMFT on the frontier bands, starting from the crystal as relaxed in r²SCAN", "program": "Quantum ESPRESSO 7.5", "settings": {"bands": "r2scan", "kelvin": 600}, "in_general": "Dynamical mean-field theory, by quantum Monte Carlo without magnetic order, on only the r²SCAN d bands at the Fermi level, which must stand apart. U and J come from the constrained RPA, raised by 15% (PBEsol's by 30%) where only some d orbitals count. Only density–density terms are kept. Correlations between atoms, spin–orbit coupling and other bands, which may narrow a gap, are left out. Quantum ESPRESSO gives the bands, our DFT code U and J, w2dynamics the impurity's solution, and TRIQS the lattice sums. Our own scripts choose the bands, run the loop, fit the self-energy, and derive gaps, masses and γ."}, "notes": ["Its times may leave out other runs that it had begun."], "structure": {"origin_choice": 2, "cell": {"a": 10.536}, "sites": [["Zn", "8a", 0.125, 0.125, 0.125], ["Cr", "16d", 0.5, 0.5, 0.5], ["Se", "32e", 0.2594, 0.2594, 0.2594]], "relaxed_in": "r²SCAN", "starting_structure": "a calculated one from the Materials Project"}, "notes_on_the_results": {"notes": ["In r²SCAN without spin, other bands cross Cr's d bands or pass the Fermi level beside them, and this tool doesn't disentangle bands, so neither some of the d orbitals nor all five can be treated alone. Its states at the Fermi level are mostly of three d orbitals. Bands from beneath, with little of Cr's d character, cross or mix with their bands in 1% of the zone, about 0.7 eV below the Fermi level."]}, "run_times": {"this_calculation": ["Quantum ESPRESSO, r²SCAN ground state and orbital-projected bands (14 atoms): 9.1 min on 16 vCPUs (AMD EPYC)."]}}